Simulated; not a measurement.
{"formula": "SrHfGe2O7", "space_group": "C2", "property": "band gap", "method": {"name": "HSE06, without phonons or spin–orbit coupling, but for the values that name the coupling", "program": "dft"}, "notes": ["The change that spin–orbit coupling makes to the gap is from HSE06 made self-consistent with it."], "structure": {"cell": {"a": 7.2, "b": 8.835, "c": 4.846, "beta": 100.15}, "sites": [["Sr", "2a", 0, 0, 0], ["Hf", "2a", 0, 0.5949, 0], ["Ge", "4c", 0.2165, 0.2713, 0.4275], ["O", "2b", 0, 0.1935, 0.5], ["O", "4c", 0.1224, 0.7771, 0.2628], ["O", "4c", 0.1758, 0.439, 0.235], ["O", "4c", 0.2169, 0.6284, 0.7846]], "relaxed_in": "r²SCAN", "starting_structure": "a calculated one from the Open Quantum Materials Database"}, "values": {"band_gap_eV": 5.69, "gap_type": "direct", "valence_top_at": "Γ", "conduction_bottom_at": "Γ", "least_direct_gap_eV": 5.69, "band_gap_with_spin_orbit_eV": 5.69, "least_direct_gap_with_spin_orbit_eV": 5.69}, "ground_state": {"method": "r²SCAN", "program": "dft", "energy_above_hull_meV_per_atom": 10, "band_gap_eV": 4.54, "band_gap_with_spin_orbit_eV": 4.54, "magnetic_order": "none"}, "notes_on_the_results": {"on_the_method": {"known_error": "In our tests on crystals other than halides to which it gave 4 to 6 eV, HSE06 missed 14 measured band gaps by 0.4 eV on average, nearly always too narrow, and 28 edges of absorption by as much, either way."}}, "run_times": {"this_property": ["HSE06 single point with band energies (11 atoms, 36 k-points, bands at 5 k-points): 19 s on 16 vCPUs (AMD EPYC).", "HSE06 single point (11 atoms, 24 k-points): 9 s on 16 vCPUs (AMD EPYC).", "HSE06+SOC single point (11 atoms, 24 k-points): 43 s on 16 vCPUs (AMD EPYC).", "Together these used 19 vCPU-minutes."]}}